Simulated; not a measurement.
{"property": "hyperfine couplings of a paramagnetic defect, as ESR and ENDOR would see them", "host": "α-quartz SiO₂", "formula": "SiO2", "defect": "an interstitial K", "symbol": "K_i", "charge": 0, "spin_S": "1/2", "method": "Every coupling is calculated by DFT, and not measured, in the plane-wave PAW program VASP 6.6.1 (a patched build), with the tensors as in Szász, Hornos, Marsman and Gali (Phys. Rev. B 88, 075202). Each is under its method's name: the screened hybrid HSE06; DD-PBE0, an unscreened hybrid with a share of 1/ε∞ = 0.417 of exact exchange (with ε∞ from r²SCAN in our DFT code); the meta-GGA r²SCAN; or the GGA PBEsol. With less exact exchange a trapped carrier tends to spread further. The cell has 144 sites, on r²SCAN's lattice from our DFT code, with the Γ point alone, a cutoff of 400 eV and the PAW files K_sv, O and Si_GW. The starting structure and the spin came from an earlier search over sites, shapes and spins, in r²SCAN and HSE06 in our DFT code. HSE06 relaxed it at that spin, aiming at forces under 0.05 eV/Å. Each method was then made self-consistent at that one structure and spin, from HSE06's orbitals. The contact term includes VASP's perturbative term for the core's polarisation at O, which VASP finds with a GGA's potential in every method. It leaves out the frozen core's polarisation at K and Si. The calculation is scalar-relativistic, with no spin–orbit coupling, and so has no g shift and no orbital term. It has no vibrations either. Nuclear spins, moments and abundances are from EasySpin's table, after Stone (IAEA INDC(NDS)-0658 and 0650).", "lab_check": "For nuclei other than transition-metal guests' own, the method passed its check against 73 measured couplings of 45 centres: HSE06's median error in a coupling's size was 7%, with 65 within 30%. DD-PBE0's was 7%, r²SCAN's 10% and PBEsol's 19%. HSE06's median error in 16 measured quadrupole couplings' sizes was 8%, and 58 of 71 centres had the point group of their source's model. Signs weren't checked, and many of the measured values were read from abstracts or from others' tables. Another 8 measured centres have no finished calculation.", "known_error": "In tests in HSE06 on a few centres, the largest coupling of the atom with the most spin changed by up to 7% in a cell twice as large (5 centres, in SiC, AlN, Si₃N₄ and HfO₂), by up to 3% with a higher cutoff and finer grids (9 centres), and by under 1% when relaxed further (10). In the first two of those tests, weaker couplings changed by up to 11% and 6%. All of those were at the Γ point. For five more centres in smaller cells of InGaZnO₄, In₂O₃ and ZnO, three of them at a mean-value point, the higher cutoff and finer grids changed none by over 4%. In narrower gaps the spin reaches further, and the errors are larger: for Se⁺ in Si, in PBEsol, 512 sites on a mesh changed the nearest Si's coupling by about 20%, and a weaker one by over a factor of two. Each PAW file was tested on a few small radicals or free ions, against all-electron X2C in PySCF in the same functional, with the coupling's operator by our own code. Each isotope below has VASP's error in a for the worst test with s-like spin, and for the worst with pure p or d spin, whose a comes from polarisation alone, where there was such a test. Those errors are percentages of the all-electron HSE06 value, and a positive one lies on the side away from zero. With p or d spin, much of r²SCAN's and PBEsol's difference from HSE06 in a is this error in the core's treatment, so b and the atoms' spins compare the functionals more fairly. The field gradients weren't tested in that way. Quadrupole couplings of B, Zn, Ga, Ge and In may be somewhat off. Searching 61 defects again, with three times the random moves, found a lower state at 7 of their 183 stable charges (4%).", "definitions": "Couplings are for H = S·A·I, with the state's whole spin S, and include the sign of the isotope's magnetic moment. The isotropic part a is the contact term. The axial part b is half of the dipolar principal value of largest size, so an axial tensor has a + 2b along its axis and a − b across it. At g = 2, 28.0 MHz splits a line by 1 mT. Vzz is the electric field gradient's principal value of largest size, and η is |Vxx − Vyy|/|Vzz|. In the methods other than HSE06, b and Vzz are from the principal values whose axes lie nearest to HSE06's. An atom's spin is the net spin, in electrons, of all the space that is nearer to it than to any other atom, so a vacancy's is shared among its neighbours. The parts by angular momentum are those within its PAW sphere, which misses much of a diffuse orbital and can take in some of a neighbour's. Places are in Å from the defect's middle. They and the axes are in the Cartesian frame of the primitive cell below. A small v is a vacancy.", "notes": ["In the search this charge was never the lowest, at any Fermi level in the gap, so it would be seen only out of equilibrium, as after light or irradiation."], "structure_in_HSE06": {"in_words": "One K lies between the sites, with 7 O at 2.40 to 2.76 Å and 3 Si at 2.93 to 3.01 Å.", "atoms_as_element_x_y_z_spin": ["K 0.00 0.00 0.00 0.00", "O 1.83 1.51 -0.38 0.02", "Si 2.76 0.16 -0.95 0.58"]}, "spin_on_all_atoms_by_element": {"HSE06": {"K": 0.0, "O": 0.4, "Si": 0.59}, "DD-PBE0": {"K": 0.0, "O": 0.39, "Si": 0.6}, "r²SCAN": {"K": 0.0, "O": 0.41, "Si": 0.59}, "PBEsol": {"K": 0.0, "O": 0.44, "Si": 0.56}}, "isotopes": {"³⁹K": {"I": "3/2", "γ/2π_MHz/T": 1.989, "Q_barn": 0.0585, "natural_abundance_percent": 93.2581, "tests_on_radicals": {"with s-like spin": {"all_electron_a_in_HSE06_MHz": 217, "VASP's_error_percent": {"HSE06": -9, "r²SCAN": -9, "PBEsol": -7}}}}, "²⁹Si": {"I": "1/2", "γ/2π_MHz/T": -8.465, "natural_abundance_percent": 4.6832, "tests_on_radicals": {"with s-like spin": {"all_electron_a_in_HSE06_MHz": -416, "VASP's_error_percent": {"HSE06": 1, "r²SCAN": -5, "PBEsol": 2}}, "with pure p spin": {"all_electron_a_in_HSE06_MHz": -145, "VASP's_error_percent": {"HSE06": 3, "r²SCAN": -15, "PBEsol": 8}}, "VASP's_error_in_b_in_HSE06_percent": -1}}, "¹⁷O": {"I": "5/2", "γ/2π_MHz/T": -5.774, "Q_barn": -0.0256, "natural_abundance_percent": 0.038, "tests_on_radicals": {"with s-like spin": {"all_electron_a_in_HSE06_MHz": -275, "VASP's_error_percent": {"HSE06": 3, "r²SCAN": 15, "PBEsol": 6}}, "with pure p spin": {"all_electron_a_in_HSE06_MHz": -58.8, "VASP's_error_percent": {"HSE06": 5, "r²SCAN": 69, "PBEsol": 19}}, "VASP's_error_in_b_in_HSE06_percent": 2}}}, "about_the_shells": "No symmetry was imposed on the runs. The approximate point group has those of the crystal's operations that keep the nearby atoms within 0.07 Å (0.2 Å in a flexible network, if its bonds match), and the main spins and their couplings within 15%, in HSE06 or on a mesh if one was run. Spins and tensors are averaged over it, since the supercell and its k-point often have less symmetry than the defect. Where they split like nuclei by more than that, the group found is too low. A shell is the nuclei of one element that lie about as far from the defect's middle and whose principal values match within about 5% of the largest, by symmetry or by chance. Its values are their mean, and its place, neighbours and axis are those of one of them. Only the defect's own atoms, those with the most spin and the most strongly coupled are given, and none that lies nearly as close to the defect's image in the next cell. The values are for one frozen structure, whose spin can be gathered on fewer atoms than ESR finds. A real centre that hops or tunnels between like distortions shows their average, and one on another of the host's sites may differ.", "approximate_point_group": "C1", "shells": [{"nucleus": "³⁹K", "count": 1, "role": "the defect's own", "place_Å": "0.00 0.00 0.00", "from_the_nearest_atom_with_the_most_spin_Å": 2.93, "neighbours": "7 O at 2.40 to 2.76 Å", "spin_on_each_atom": {"HSE06": 0.002, "DD-PBE0": 0.002, "r²SCAN": 0.003, "PBEsol": 0.004}, "isotropic_a_MHz": {"HSE06": 2.6, "DD-PBE0": 2.03, "r²SCAN": 3.27, "PBEsol": 4.41}, "axial_b_MHz": {"HSE06": 0.11, "DD-PBE0": 0.1, "r²SCAN": 0.11, "PBEsol": 0.12}, "principal_values_in_HSE06_MHz": [2.82, 2.5, 2.48], "axis_of_b_in_HSE06": "0.96 0.05 -0.28", "quadrupole_coupling_eQVzz/h_MHz": {"HSE06": -5.16, "DD-PBE0": -5.17, "r²SCAN": -5.25, "PBEsol": -4.94}, "η_in_HSE06": 0.17}, {"nucleus": "²⁹Si", "count": 1, "role": "the one with the most spin in HSE06", "place_Å": "2.76 0.16 -0.95", "neighbours": "4 O at 1.68 to 1.75 Å", "spin_on_each_atom": {"HSE06": 0.577, "DD-PBE0": 0.591, "r²SCAN": 0.569, "PBEsol": 0.528}, "spin_in_its_sphere_in_HSE06": {"s": 0.123, "p": 0.12, "d": 0.029}, "isotropic_a_MHz": {"HSE06": -1167, "DD-PBE0": -1190, "r²SCAN": -1150, "PBEsol": -1083}, "axial_b_MHz": {"HSE06": -43.5, "DD-PBE0": -45.7, "r²SCAN": -42.9, "PBEsol": -37.8}, "principal_values_in_HSE06_MHz": [-1254, -1128, -1119], "axis_of_b_in_HSE06": "0.98 -0.14 0.15"}, {"nucleus": "¹⁷O", "count": 1, "place_Å": "3.17 0.81 -2.45", "from_the_nearest_atom_with_the_most_spin_Å": 1.68, "neighbours": "2 Si at 1.58 to 1.68 Å", "spin_on_each_atom": {"HSE06": 0.105, "DD-PBE0": 0.105, "r²SCAN": 0.104, "PBEsol": 0.103}, "spin_in_its_sphere_in_HSE06": {"s": 0.015, "p": 0.063}, "isotropic_a_MHz": {"HSE06": -136, "DD-PBE0": -138, "r²SCAN": -141, "PBEsol": -132}, "core's_part_of_a_in_HSE06_MHz": 9.14, "axial_b_MHz": {"HSE06": -14.3, "DD-PBE0": -14.5, "r²SCAN": -14.5, "PBEsol": -13.3}, "principal_values_in_HSE06_MHz": [-165, -123, -121], "axis_of_b_in_HSE06": "0.43 -0.33 0.84", "quadrupole_coupling_eQVzz/h_MHz": {"HSE06": -4.34, "DD-PBE0": -4.41, "r²SCAN": -4.13, "PBEsol": -4.16}, "η_in_HSE06": 0.55}, {"nucleus": "¹⁷O", "count": 1, "place_Å": "2.62 -0.65 0.59", "from_the_nearest_atom_with_the_most_spin_Å": 1.75, "neighbours": "2 Si at 1.60 to 1.75 Å and 1 K at 2.76 Å", "spin_on_each_atom": {"HSE06": 0.132, "DD-PBE0": 0.132, "r²SCAN": 0.131, "PBEsol": 0.129}, "spin_in_its_sphere_in_HSE06": {"s": 0.013, "p": 0.084}, "isotropic_a_MHz": {"HSE06": -116, "DD-PBE0": -120, "r²SCAN": -121, "PBEsol": -111}, "core's_part_of_a_in_HSE06_MHz": 13.6, "axial_b_MHz": {"HSE06": -19.0, "DD-PBE0": -19.3, "r²SCAN": -19.1, "PBEsol": -17.5}, "principal_values_in_HSE06_MHz": [-154, -98.1, -96.2], "axis_of_b_in_HSE06": "-0.67 -0.29 0.68", "quadrupole_coupling_eQVzz/h_MHz": {"HSE06": -4.01, "DD-PBE0": -4.1, "r²SCAN": -3.75, "PBEsol": -3.76}, "η_in_HSE06": 0.79}, {"nucleus": "¹⁷O", "count": 1, "place_Å": "1.83 1.51 -0.38", "from_the_nearest_atom_with_the_most_spin_Å": 1.74, "neighbours": "2 Si at 1.61 to 1.74 Å and 1 K at 2.40 Å", "spin_on_each_atom": {"HSE06": 0.024, "DD-PBE0": 0.023, "r²SCAN": 0.023, "PBEsol": 0.025}, "spin_in_its_sphere_in_HSE06": {"s": 0.004, "p": 0.01}, "isotropic_a_MHz": {"HSE06": -33.9, "DD-PBE0": -31.5, "r²SCAN": -35.6, "PBEsol": -39.2}, "core's_part_of_a_in_HSE06_MHz": 1.2, "axial_b_MHz": {"HSE06": -2.55, "DD-PBE0": -2.62, "r²SCAN": -2.52, "PBEsol": -2.33}, "principal_values_in_HSE06_MHz": [-39.0, -31.4, -31.2], "axis_of_b_in_HSE06": "0.94 -0.35 0.01", "quadrupole_coupling_eQVzz/h_MHz": {"HSE06": -6.27, "DD-PBE0": -6.36, "r²SCAN": -6.08, "PBEsol": -5.96}, "η_in_HSE06": 0.23}, {"nucleus": "¹⁷O", "count": 1, "place_Å": "1.59 -0.88 -1.67", "from_the_nearest_atom_with_the_most_spin_Å": 1.72, "neighbours": "2 Si at 1.59 to 1.72 Å and 1 K at 2.46 Å", "spin_on_each_atom": {"HSE06": 0.021, "DD-PBE0": 0.02, "r²SCAN": 0.02, "PBEsol": 0.022}, "spin_in_its_sphere_in_HSE06": {"s": 0.003, "p": 0.01}, "isotropic_a_MHz": {"HSE06": -25.1, "DD-PBE0": -23.2, "r²SCAN": -26.4, "PBEsol": -29.6}, "core's_part_of_a_in_HSE06_MHz": 1.41, "axial_b_MHz": {"HSE06": -2.58, "DD-PBE0": -2.6, "r²SCAN": -2.59, "PBEsol": -2.42}, "principal_values_in_HSE06_MHz": [-30.3, -22.7, -22.4], "axis_of_b_in_HSE06": "0.98 0.05 0.20", "quadrupole_coupling_eQVzz/h_MHz": {"HSE06": -5.88, "DD-PBE0": -5.97, "r²SCAN": -5.67, "PBEsol": -5.6}, "η_in_HSE06": 0.44}, {"nucleus": "¹⁷O", "count": 2, "place_Å": "6.08 -0.99 -1.70", "from_the_nearest_atom_with_the_most_spin_Å": 3.59, "neighbours": "2 Si at 1.60 to 1.61 Å", "spin_on_each_atom": {"HSE06": 0.031, "DD-PBE0": 0.031, "r²SCAN": 0.031, "PBEsol": 0.032}, "spin_in_its_sphere_in_HSE06": {"s": 0.002, "p": 0.004}, "isotropic_a_MHz": {"HSE06": -14.4, "DD-PBE0": -13.4, "r²SCAN": -17.2, "PBEsol": -17.9}, "core's_part_of_a_in_HSE06_MHz": 0.55, "axial_b_MHz": {"HSE06": -1.23, "DD-PBE0": -1.26, "r²SCAN": -1.36, "PBEsol": -1.04}, "principal_values_in_HSE06_MHz": [-16.9, -13.2, -13.1], "axis_of_b_in_HSE06": "0.92 -0.23 -0.33", "quadrupole_coupling_eQVzz/h_MHz": {"HSE06": -5.53, "DD-PBE0": -5.62, "r²SCAN": -5.27, "PBEsol": -5.24}, "η_in_HSE06": 0.15}, {"nucleus": "¹⁷O", "count": 1, "place_Å": "3.57 -2.99 -0.30", "from_the_nearest_atom_with_the_most_spin_Å": 3.32, "neighbours": "2 Si at 1.60 to 1.62 Å", "spin_on_each_atom": {"HSE06": 0.013, "DD-PBE0": 0.013, "r²SCAN": 0.013, "PBEsol": 0.014}, "spin_in_its_sphere_in_HSE06": {"s": 0.001, "p": 0.002}, "isotropic_a_MHz": {"HSE06": -7.46, "DD-PBE0": -6.4, "r²SCAN": -8.7, "PBEsol": -11.0}, "core's_part_of_a_in_HSE06_MHz": 0.27, "axial_b_MHz": {"HSE06": -0.78, "DD-PBE0": -0.79, "r²SCAN": -0.84, "PBEsol": -0.71}, "principal_values_in_HSE06_MHz": [-9.03, -6.7, -6.66], "axis_of_b_in_HSE06": "0.06 0.94 -0.33", "quadrupole_coupling_eQVzz/h_MHz": {"HSE06": -5.43, "DD-PBE0": -5.52, "r²SCAN": -5.19, "PBEsol": -5.16}, "η_in_HSE06": 0.16}], "agreement_between_methods": {"about": "Each is against HSE06. The overlap is 1 − Σ|s − s′|/Σ(|s| + |s′|) over all atoms, and is 1 where their spins are the same. The counts and the mean are over the shells above that have a principal value of 5 MHz or more in HSE06, and the mean is of the changes' sizes, in the principal value whose axis lies nearest to that of HSE06's largest.", "DD-PBE0": {"overlap_of_the_atoms'_spins": 0.98, "shells_with_the_same_sign_of_a": "7 of 7", "same_strongest_shell": true, "mean_change_in_the_largest_principal_value_percent": 5}, "r²SCAN": {"overlap_of_the_atoms'_spins": 0.99, "shells_with_the_same_sign_of_a": "7 of 7", "same_strongest_shell": true, "mean_change_in_the_largest_principal_value_percent": 7}, "PBEsol": {"overlap_of_the_atoms'_spins": 0.95, "shells_with_the_same_sign_of_a": "7 of 7", "same_strongest_shell": true, "mean_change_in_the_largest_principal_value_percent": 14}}, "host_crystal": {"space_group": "P3_221", "primitive_cell_Å": ["4.9192 0.0000 0.0000", "-2.4596 4.2602 0.0000", "0.0000 0.0000 5.4160"], "supercell_matrix": [[-2, 1, 0], [-2, -3, 0], [2, 1, 2]], "nearest_image_Å": 13}, "run_times": ["a rough start in PBEsol or PBEsol+U, an HSE06 relaxation, and the couplings in HSE06 and then in the three other methods, in VASP (145 atoms): 3,433 s on 16 vCPUs (AMD EPYC)."]}